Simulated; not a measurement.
{"formula": "Zr4Zn", "space_group": "I4/m", "property": "plasma frequency and Fermi velocity", "method": {"name": "r²SCAN", "program": "The DFT code and BoltzTraP2 26.3.1", "known_error": "In our tests on 28 metals, its plasma frequencies missed the measured ones by 13% in the median and were mostly too high, most of all in the magnets Fe and FeSn, at 1.7 and 2.6 times the measured."}, "notes": ["BoltzTraP2 interpolated the bands from 708 irreducible k-points. The sums over the Fermi surface are at 300 K, without spin–orbit coupling. The plasma frequency is Drude's, unscreened. All electrons are taken to have one mean free path λ, which isn't calculated. Correlations that make electrons heavier are left out.", "These are the figures of the magnetic order that is given, and can change much with that order."], "caution": "The crystal's structure or ground state is in some doubt; see the notes after the results.", "values": {"plasma_frequency_eV": 3.23, "rms_fermi_velocity_1e5_m_per_s": 3.09, "resistivity_times_mean_free_path_1e-16_ohm_m2": 15.9, "lowest_plasma_frequency_eV": 3.18, "highest_plasma_frequency_eV": 3.32, "resistivity_times_mean_free_path_along_best_axis_1e-16_ohm_m2": 14.3, "resistivity_times_mean_free_path_along_worst_axis_1e-16_ohm_m2": 16.8, "spin_polarisation_of_current_percent": 7}, "structure": {"cell": {"a": 6.994, "c": 4.358}, "sites": [["Zr", "8h", 0.1909, 0.3816, 0], ["Zn", "2a", 0, 0, 0]], "relaxed_in": "r²SCAN", "starting_structure": "a calculated one from the Alexandria database"}, "ground_state": {"method": "r²SCAN", "program": "dft", "energy_above_hull_meV_per_atom": 78, "magnetic_order": "ferromagnetic", "kind_of_order_is_decided_in_this_method": false}, "notes_on_the_results": {"notes": ["The plasma frequency is 3.18 eV in the ab plane and 3.32 along c, with a root mean square of 3.23.", "The resistivity times λ is 16.8 × 10⁻¹⁶ Ω m² in the ab plane and 14.3 along c, with a harmonic mean of 15.9.", "The mean plasma frequency is 2.36 eV for the majority spin and 2.20 eV for the minority spin, which add in squares. In these sums the two spins have 0.53 and 0.36 states per eV and atom, with root-mean-square velocities of 2.93 and 3.30 × 10⁵ m/s. With one relaxation time, the current's spin polarisation is 7%, in favour of the majority spin.", "The remaining notes are on the crystal's structure and ground state.", "Started from a learned potential's guess instead, DFT relaxes the crystal into another form, with space group I4/m and 21.51 Å³ per atom, which is 4 meV per atom lower.", "The magnetic order is undecided, since the lowest states are too close to rank with confidence. DFT often gives a metal weak moments that the real one lacks, so this one's may not be real."]}, "run_times": {"this_property": ["r²SCAN single point with band energies, 5 runs (5 atoms, 864 k-points, spin-polarised): from 10 s (bands at 112 k-points) to 27 s (bands at 708 k-points) on 16 vCPUs (AMD EPYC), summing to 83 s.", "BoltzTraP2, band interpolation and Boltzmann transport, 3 runs (5 atoms, 10 bands): from 6 s (112 irreducible k-points) to 9 s (708 irreducible k-points) on 4 vCPUs (AMD EPYC), summing to 21 s.", "Together these used 24 vCPU-minutes."]}}